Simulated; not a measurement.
{"formula": "KLiSO4", "space_group": "P31c", "property": "effective masses", "method": {"name": "r²SCAN without spin–orbit coupling or phonons, as the bare bands' conductivity masses, averaged over each edge's carriers at 300 K", "program": "The DFT code and BoltzTraP2 26.3.1"}, "notes": ["A carrier's mass is the harmonic mean over directions.", "The distance to the next band is the least at one k-point, among the states within 0.1 eV of the edge.", "The remaining notes are on the crystal's structure and ground state.", "The gap in r²SCAN is typically 20 to 30% too narrow, by our tests."], "caution": "Some of these results are doubtful; see the notes after them.", "values": {"electron_mass_mₑ": 0.62, "electron_masses_by_direction_mₑ": {"in the ab plane": 0.6, "along c": 0.65}, "electron_density_of_states_mass_mₑ": 0.61, "effective_density_of_conduction_states_at_300_K_per_cm3": 1.2e+19, "conduction_bottom_at": "Γ", "distance_to_the_next_conduction_band_eV": 1.41, "hole_mass_mₑ": 4.8, "hole_masses_by_direction_mₑ": {"in the ab plane": 9.6, "along c": 2.4}, "hole_density_of_states_mass_mₑ": 8.2, "effective_density_of_valence_states_at_300_K_per_cm3": 5.9e+20, "valence_top_at": "Γ", "distance_to_the_next_valence_band_eV": 0.0}, "structure": {"cell": {"a": 5.11, "c": 8.705}, "sites": [["K", "2a", 0, 0, 0], ["Li", "2b", "1/3", "2/3", 0.1872], ["S", "2b", "1/3", "2/3", 0.7984], ["O", "2b", "1/3", "2/3", 0.9684], ["O", "6c", 0.0574, 0.3946, 0.7432]], "relaxed_in": "r²SCAN", "starting_structure": "a calculated one from the Materials Project"}, "ground_state": {"method": "r²SCAN", "program": "dft", "energy_above_hull_meV_per_atom": 0, "magnetic_order": "none"}, "notes_on_the_results": {"notes": ["Two bands meet at the valence top.", "The remaining notes are on the crystal's structure and ground state.", "The crystal's relaxation began in space group Cc with 14 atoms in the primitive cell, and ended within 0.03 Å of the higher symmetry of space group P31c."], "on_the_method": {"known_error": "We have no test on bands as narrow as its holes', whose masses depend strongly on the functional, and whose real carriers often hop as small polarons, while in our tests the electrons' masses of 12 semiconductors were 8% off HSE06's."}}, "run_times": {"this_property": ["r²SCAN single point with band energies, 5 runs (14 atoms, 48 k-points): from 11 s (bands at 78 k-points) to 40 s (bands at 320 k-points) on 16 vCPUs, summing to 2.3 min.", "BoltzTraP2, band interpolation and Boltzmann transport (14 atoms, 7 bands, 600 irreducible k-points): 9 s on 4 vCPUs (AMD EPYC).", "Together these used 38 vCPU-minutes."]}}